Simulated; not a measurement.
{"formula": "CsRbIn2Br8", "space_group": "I-4", "property": "Bader charges", "method": {"name": "r²SCAN+rVV10, with Bader's analysis of the density", "program": "our DFT code", "known_error": "In our tests on over 100 crystals, our DFT code's and VASP's mean charges of an element differed by 0.01 e in the median, and by about 0.3 e at most, in perchlorates, where our DFT code's match a calculation with all the electrons."}, "notes": ["A Bader charge is not an oxidation state: in a salt it's usually smaller, and in an alloy it also counts how the atoms share the space.", "Our own script averages the atoms' charges, and gives any maximum of the density on a bond between two like atoms of a non-metal or metalloid to those atoms.", "The remaining notes are on the crystal's structure and ground state.", "The gap of a halide in r²SCAN+rVV10 is typically 25 to 35% too narrow, by our tests."], "values": {"mean_charges_e": {"Cs": 0.85, "Rb": 0.87, "In": 1.49, "Br": -0.59}, "mean_basin_volumes_Å3": {"Cs": 37.5, "Rb": 29.0, "In": 18.1, "Br": 42.4}}, "structure": {"cell": {"a": 7.43, "c": 16.651}, "sites": [["Cs", "2a", 0, 0, 0], ["Rb", "2c", 0, 0.5, 0.25], ["In", "2b", 0, 0, 0.5], ["In", "2d", 0, 0.5, 0.75], ["Br", "8g", 0.1468, 0.2379, 0.4136], ["Br", "8g", 0.1583, 0.7366, 0.8328]], "relaxed_in": "r²SCAN+rVV10", "starting_structure": "a calculated one from the Alexandria database"}, "ground_state": {"method": "r²SCAN+rVV10", "program": "our DFT code", "energy_above_hull_meV_per_atom": 37, "magnetic_order": "none"}, "notes_on_the_results": {"notes": ["The basins leave out 4% of the cell, where the density is under 0.001 electrons per bohr³."]}, "run_times": {"this_property": ["Our DFT code, r²SCAN+rVV10 single point with Bader charges (12 atoms, 75 k-points): 77 s on 4 vCPUs (Intel Xeon)."]}}